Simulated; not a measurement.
{"formula": "MgSc2S4", "space_group": "Fd-3m", "property": "self-trapping of a carrier as a small polaron", "of": {"carrier": "electron"}, "method": {"name": "r²SCAN supercell at one k-point, searched from several distortions in PBEsol, with the carrier's self-interaction avoided by taking its energy from an orbital of the distorted, neutral cell and its forces from a run with a twentieth of it", "program": "VASP 6.6.1, with our DFT code for the permittivities", "known_error": "In 34 cases in oxides and halides, of which only three were free holes, it agreed with measurement on whether a carrier traps itself."}, "notes": ["A starting distortion around a single atom was calculated for Sc, and for no other element.", "The remaining notes are on the crystal's structure and ground state.", "The gap in r²SCAN is typically 20 to 30% too narrow, by our tests."], "structure": {"origin_choice": 2, "cell": {"a": 10.663}, "sites": [["Mg", "8a", 0.125, 0.125, 0.125], ["Sc", "16d", 0.5, 0.5, 0.5], ["S", "32e", 0.2577, 0.2577, 0.2577]], "relaxed_in": "r²SCAN", "starting_structure": "a measured one from the Crystallography Open Database"}, "values": {"trapping_energy_eV": 0.0}, "ground_state": {"method": "r²SCAN", "program": "our DFT code", "energy_above_hull_meV_per_atom": 0, "magnetic_order": "none"}, "notes_on_the_results": {"notes": ["The supercell has 56 atoms, and its images lie 10.7 Å apart. In that cell, at one mean-value k-point, away from Γ, VASP relaxed two starting distortions with PBEsol, in which none bound the electron, and then the likeliest of them with r²SCAN. In r²SCAN, at that k-point, the undistorted cell's lowest empty orbital is 85% on Sc, 8% on Mg and 7% on S, counting only what lies within spheres about the atoms, which would miss much of it if it is s-like.", "No self-trapped electron was found. From the likeliest starting structure it spread too far to count as localised in both functionals, even when the forces that it exerts on the atoms were artificially increased. So the trapping energy is given as 0. A large polaron, wider than the cell, isn't ruled out."]}, "run_times": {"this_property": ["Our DFT code, r²SCAN single point (14 atoms, 3×3×3 k-mesh): 5 s on 4 vCPUs (AMD EPYC).", "Our DFT code, r²SCAN DFPT Γ-point phonons, permittivity and Born charges with their ground state (14 atoms, 4×4×4 k-mesh, further k-points of its own for the field's response): 40 s on 16 vCPUs (AMD EPYC).", "pydefect, finite-size charge corrections: 3 s on 4 vCPUs (AMD EPYC)."]}}